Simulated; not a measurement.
{"formula": "Y6PtSe5", "space_group": "C2/m", "property": "electric field gradients and quadrupole couplings", "method": {"name": "r²SCAN", "program": "dft", "known_error": "In our tests on 74 crystals, 83 quadrupole couplings of various elements lay typically 10% from the measured ones, and within 25% four times in five, though small ones can be far off."}, "notes": ["The gradients are for atoms at rest. Vzz is the tensor's principal value of largest size. A site's number counts its element's sites in the structure's order.", "Spin–orbit coupling is left out, which can move the gradients at and beside Pt. In our tests it moved some heavy elements' by next to nothing, and Bi's in Bi₂Se₃ by over half."], "caution": "Some of these results are doubtful; see the notes after them.", "values": {"sites": {"Y1": {"Vzz_1e21_V_per_m2": -5.73, "asymmetry": 0.02}, "Y2": {"Vzz_1e21_V_per_m2": -5.41, "asymmetry": 0.02}, "Pt": {"Vzz_1e21_V_per_m2": null}, "Se1": {"Vzz_1e21_V_per_m2": 4.89, "asymmetry": 0.48, "Vzz_axis": "towards a neighbouring Y"}, "Se2": {"Vzz_1e21_V_per_m2": 1.34, "asymmetry": 0.24, "Vzz_axis": "at 53° to its shortest bond (to Y)"}, "Se3": {"Vzz_1e21_V_per_m2": -2.89, "asymmetry": 0.17, "Vzz_axis": "at 12° to its shortest bond (to Y)"}}}, "structure": {"cell": {"a": 7.13, "b": 12.326, "c": 7.107, "beta": 109.58}, "sites": [["Y", "4i", 0.2369, 0, 0.7583], ["Y", "8j", 0.2368, 0.1586, 0.2378], ["Pt", "2a", 0, 0, 0], ["Se", "2d", 0, 0.5, 0.5], ["Se", "4g", 0, 0.3343, 0], ["Se", "4h", 0, 0.1751, 0.5]], "relaxed_in": "r²SCAN", "starting_structure": "a calculated one from the Alexandria database"}, "ground_state": {"method": "r²SCAN", "program": "dft", "energy_above_hull_meV_per_atom": 0, "magnetic_order": "none"}, "notes_on_the_results": {"notes": ["In 10²¹ V/m², Vzz comes out as −9.2 (asymmetry 0.84) at Pt. That isn't given as a value, since it's what is left of large parts that cancel, on which our codes have disagreed.", "By Löwdin's projections, Se1's p orbital along the axis of Vzz holds 1.57 electrons, and the two across it 1.59 each on average; Se2's p orbital along the axis of Vzz holds 1.58 electrons, and the two across it 1.57 each on average; Se3's p orbital along the axis of Vzz holds 1.59 electrons, and the two across it 1.58 each on average. These counts move charge from anions to cations, so they compare only between sites with like neighbours, and to about 0.03 electron. In our tests an imbalance of under 0.2 electron followed the gradient poorly.", "At Y1 and Y2, a coarser mesh of k-points may change the gradient by up to a quarter, or by 0.04 × 10²¹ V/m² where it is small.", "Where the asymmetry is near 1, Vzz's sign and axis say little."]}, "run_times": {"this_property": ["r²SCAN single point with electric field gradients, 2 runs (12 atoms): 11 s (288 k-points) and 30 s (9×9×9 k-mesh) on 16 vCPUs (AMD EPYC).", "r²SCAN single point (12 atoms, 288 k-points): 23 s on 16 vCPUs (AMD EPYC).", "Together these used 17 vCPU-minutes."]}}